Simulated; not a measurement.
{"material": "amorphous ZrO₂", "defect": "I in place of O", "method": "These results are calculated by density functional theory, in the hybrid HSE06 unless a key names another functional. The film is modelled by 6 periodic cells, with no surface, which were chosen from 12 for a low energy and a wide gap. First the learned potential PET-MAD-S 1.6 quenched them from the melt at about 70 K/ps, with springs to keep hot anions from pairing. r²SCAN then aged each by keeping whichever of over 100 local disturbances lowered it, and r²SCAN+rVV10 relaxed it to zero stress. Plain r²SCAN then relaxed its atoms once more. Each site is a random O atom of a cell. The film only relaxes about the defect, and isn't melted or annealed with it, so an impurity that was there during growth may be bonded otherwise. Our plane-wave PAW DFT code relaxed each charge at fixed volume and spin, first in r²SCAN (500 eV) from distorted starts and from the neighbouring charges' structures, and then in HSE06 (450 eV) from the best of those, at Γ. Spin–orbit coupling and zero-point motion are left out. Charged cells have Kumagai and Oba's correction, and vertical levels that of Gake et al., both in our own code, with the film's dielectric constants from perturbation theory in r²SCAN, at Γ in one to three of its cells.", "known_error": "In our tests, mostly on vacancies, H and main-group guests in oxides and nitrides, a site's thermodynamic level in HSE06 moved by 0.05 eV in VASP at the same structures (root mean square), by 0.2 in a cell four times as large, and by 0.2 with 60% more starts, which moved a mean of six sites by 0.1. Most hardly moved, and a few by 1 eV or more. Those starts moved HSE06's vertical levels by 0.4 eV, and formation energies in both HSE06 and r²SCAN by 0.2, apart from two sites in Si₃N₄. Where we compared them, HSE06's gaps of such cells lay from about 1.5 eV under measured ones (SiO₂ and AlN) to about 1 over (Nb₂O₅), so whether a level near an edge is in a real film's gap isn't settled.", "check_against_measurements": "In HSE06, eleven vertical levels in amorphous oxides were 0.9 eV from measured absorption, photoemission and detrapping energies (root mean square), which misses our bar of 0.6, though an absorption also has the attraction that these leave out. The error in a change was 1.2 eV, against 2.1 for predicting none. HSE06's thermodynamic levels in two silicate glasses failed against redox potentials in melts: under 80% of pairs were in order, and changes were worse than predicting none. A melt compensates each charge and these cells don't, and the errors follow the defect's charge, by about 1 eV for each unit.", "definitions": "A level is the Fermi level at which two relaxed charges are equal in energy, whatever barrier lies between them. A vertical level keeps the atoms of its first charge, and has no attraction between electron and hole. Each method's edges are its own highest filled and lowest empty levels of the same cell with nothing added. They can be tail states, and they and the film's own traps can lie on the miscoordinated atoms that a fast quench leaves. U is the level at which a charge gains an electron less that at which it loses one. It is given only at sites where every carrier is on or beside the defect, so its mean needn't be the difference of the mean levels. A carrier counts as spread if under about half of it lies in a sphere of 15 atoms' volume. So small a cell can't hold a shallow, hydrogen-like state. A state with no unpaired electron is spin-restricted. Each method has its own state of each charge, which is the lowest that it found, except that one with a spread carrier has to be 0.7 eV lower to count, and one with a carrier trapped elsewhere 0.5 eV. Charges that weren't tried can be lower, as the film itself can trap further carriers. A bond is any contact within 0.45 Å of the covalent radii's sum that no third atom bridges at over 80°. Formation energies have the Fermi level at the method's own valence edge, and exchange atoms with solid I₂ and O₂ molecules. They leave out what the glass itself gained, where undoing the defect shows a gain.", "charges_tried": ["+1", "0", "−1"], "sites": 6, "levels": [{"charges": "+1/0", "above_valence_edge_in_hse06_ev": {"mean": 4.46, "standard_deviation": 0.3, "sites": 6}, "below_conduction_edge_in_hse06_ev": {"mean": 0.75, "standard_deviation": 0.25, "sites": 6}, "above_valence_edge_by_site_in_hse06_ev": [4.35, 5.04, 4.29, 4.31, 4.25, 4.52], "above_valence_edge_where_all_carriers_are_on_or_beside_the_defect_in_hse06_ev": {"mean": 4.6, "standard_deviation": 0.4, "sites": 3}, "above_valence_edge_in_r2scan_ev": {"mean": 3.52, "standard_deviation": 0.13, "sites": 6}, "notes_on_hse06": ["At 3 of the 6 sites a carrier lies mainly on the film's atoms beyond the defect's first neighbours at charge 0, in a trap that the film has anyway or that the defect made.", "At 3 of the 6 sites the spin changes on the atoms beside the I, and hardly on the I itself."]}, {"charges": "0/−1", "above_valence_edge_in_hse06_ev": {"mean": 4.47, "standard_deviation": 0.22, "sites": 6}, "below_conduction_edge_in_hse06_ev": {"mean": 0.74, "standard_deviation": 0.26, "sites": 6}, "above_valence_edge_by_site_in_hse06_ev": [4.47, 4.19, 4.35, 4.44, 4.53, 4.85], "above_valence_edge_where_all_carriers_are_on_or_beside_the_defect_in_hse06_ev": {"mean": 4.69, "standard_deviation": 0.23, "sites": 2}, "above_valence_edge_in_r2scan_ev": {"mean": 3.76, "standard_deviation": 0.17, "sites": 6}, "notes_on_hse06": ["At 3 of the 6 sites a carrier lies mainly on the film's atoms beyond the defect's first neighbours at charge 0 and −1, in a trap that the film has anyway or that the defect made.", "At 2 of the 6 sites the spin changes on the atoms beside the I, and hardly on the I itself.", "At 1 of the 6 sites a carrier lies mainly on the film's atoms beyond the defect's first neighbours at charge −1, in a trap that the film has anyway or that the defect made."]}, {"charges": "+1/−1", "above_valence_edge_in_hse06_ev": {"mean": 4.47, "standard_deviation": 0.15, "sites": 6}, "below_conduction_edge_in_hse06_ev": {"mean": 0.74, "standard_deviation": 0.14, "sites": 6}, "above_valence_edge_by_site_in_hse06_ev": [4.41, 4.62, 4.32, 4.38, 4.39, 4.68], "above_valence_edge_where_all_carriers_are_on_or_beside_the_defect_in_hse06_ev": {"mean": 4.54, "standard_deviation": 0.21, "sites": 2}, "above_valence_edge_in_r2scan_ev": {"mean": 3.64, "standard_deviation": 0.14, "sites": 6}, "notes_on_hse06": ["At 4 of the 6 sites a carrier lies mainly on the film's atoms beyond the defect's first neighbours at charge −1, in a trap that the film has anyway or that the defect made."]}], "vertical_levels": [{"from_charge": "0", "to_charge": "+1", "above_valence_edge_in_hse06_ev": {"mean": 3.6, "standard_deviation": 0.65, "sites": 3}, "below_conduction_edge_in_hse06_ev": {"mean": 1.68, "standard_deviation": 0.6, "sites": 3}, "above_valence_edge_by_site_in_hse06_ev": [null, 4.35, null, null, 3.17, 3.27], "notes_on_hse06": ["At 3 of the 6 sites there is no value, as a carrier lay away from the defect, the orbital nearest the gap wasn't the defect's, the changed state wasn't found on it, or a calculation failed. The mean leaves such sites out."]}, {"from_charge": "−1", "to_charge": "0", "above_valence_edge_in_hse06_ev": {"mean": 3.99, "standard_deviation": 0.29, "sites": 2}, "below_conduction_edge_in_hse06_ev": {"mean": 1.26, "standard_deviation": 0.3, "sites": 2}, "above_valence_edge_by_site_in_hse06_ev": [null, null, null, null, 3.79, 4.19], "notes_on_hse06": ["At 4 of the 6 sites there is no value, as a carrier lay away from the defect, the orbital nearest the gap wasn't the defect's, the changed state wasn't found on it, or a calculation failed. The mean leaves such sites out."]}], "u_by_charge_in_hse06_ev": {"0": {"mean": 0.31, "standard_deviation": 0.04, "sites": 2}}, "states_in_hse06": [{"charge": "+1", "sites_where_it_is_the_lowest_of_the_charges_tried_somewhere_in_the_gap": 6, "sites_by_unpaired_electrons": {"0": 6}, "bonds_of_the_added_I": {"Zr": {"mean_number": 4.0, "mean_length_angstrom": 2.93}}, "formation_energy_in_r2scan_ev": {"mean": 4.24, "standard_deviation": 1.07, "sites": 6}}, {"charge": "0", "sites_by_where_its_carriers_lie": {"some trapped elsewhere in the film": 3, "on or beside the defect": 3}, "sites_where_it_is_the_lowest_of_the_charges_tried_somewhere_in_the_gap": 5, "sites_by_unpaired_electrons": {"1": 6}, "sites_by_element_with_most_spin": {"Zr": 6}, "the_guests_spin_and_bonds_are_of": "the 3 of these sites with no carrier elsewhere", "spin_on_the_added_I_where_the_state_has_unpaired_electrons": {"mean": 0.02, "standard_deviation": 0.02, "sites": 3}, "bonds_of_the_added_I": {"Zr": {"mean_number": 3.7, "mean_length_angstrom": 3.0}}, "formation_energy_in_r2scan_ev": {"mean": 7.76, "standard_deviation": 1.07, "sites": 6}}, {"charge": "−1", "sites_by_where_its_carriers_lie": {"some trapped elsewhere in the film": 4, "on or beside the defect": 2}, "sites_where_it_is_the_lowest_of_the_charges_tried_somewhere_in_the_gap": 6, "sites_by_unpaired_electrons": {"0": 6}, "the_guests_spin_and_bonds_are_of": "the 2 of these sites with no carrier elsewhere", "bonds_of_the_added_I": {"Zr": {"mean_number": 4.0, "mean_length_angstrom": 3.05}}, "formation_energy_in_r2scan_ev": {"mean": 11.52, "standard_deviation": 1.05, "sites": 6}}], "film": {"cells": 6, "atoms_in_a_cell": {"O": 72, "Zr": 36}, "atoms_of_all_its_cells_by_number_of_bonds_in_r2scan": {"O": {"2": 12, "3": 262, "4": 156, "5": 2}, "Zr": {"5": 6, "6": 79, "7": 109, "8": 21, "9": 1}}, "density_in_r2scan_rvv10_g_per_cm3": 5.51, "static_dielectric_constant_in_r2scan": 21.55, "electronic_dielectric_constant_in_r2scan": 4.72, "gap_in_hse06_ev": 5.21, "gap_in_r2scan_ev": 4.05, "cells_found_to_trap_one_hole_stably_with_nothing_added_in_hse06": "6 of 6", "level_of_that_hole_above_valence_edge_in_hse06_ev": {"mean": 0.97, "standard_deviation": 0.06, "sites": 6}, "cells_found_to_trap_one_electron_stably_with_nothing_added_in_hse06": "6 of 6", "level_of_that_electron_above_valence_edge_in_hse06_ev": {"mean": 4.61, "standard_deviation": 0.12, "sites": 6}}, "run_times": ["a batch of r²SCAN relaxations in our DFT code, 92 runs (108 atoms): 10 to 705 s each on 16 vCPUs (AMD EPYC).", "a batch of HSE06 relaxations in our DFT code, 33 runs (2 to 108 atoms): 22 to 914 s each on 16 vCPUs (AMD EPYC).", "a batch of HSE06 single points in our DFT code, 4 runs (108 atoms): 37 to 135 s each on 16 vCPUs (AMD EPYC)."]}